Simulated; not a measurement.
{"formula": "B2AsP", "space_group": "P-4m2", "property": "point defect", "of": {"defect": "interstitial B"}, "method": {"name": "r²SCAN supercell at one k-point, searched from several starting structures in PBEsol, corrected for its size, and set against HSE06's band edges", "program": "VASP 6.6.1, with our DFT code for the band edges and the permittivity, and pydefect 0.10.1 for the correction"}, "notes": ["The remaining notes are on the crystal's structure and ground state.", "The gap in r²SCAN is typically 20 to 30% too narrow, by our tests."], "caution": "Some of these results are doubtful; see the notes after them.", "values": {"host_band_gap_eV": 1.8, "stable_charges": [1, 0, -1], "further_charges_may_be_stable": true, "transition_levels": [{"charges": "+1/0", "above_valence_band_eV": 0.7, "below_conduction_band_eV": 1.1}, {"charges": "0/-1", "above_valence_band_eV": 1.25, "below_conduction_band_eV": 0.56}], "formation_energy_with_fermi_level_at_valence_band_top_eV": {"+1": 4.48, "0": 5.18, "-1": 6.43, "-2": 8.99}, "formation_energy_with_fermi_level_in_mid_gap_eV": 5.18, "growth_for_these_energies": {"favours_the_defect": "most", "chemical_potentials_from_elements_at_0_K_eV": {"B": -0.26}, "in_equilibrium_with": ["the phases into which the crystal would decompose, in its place", "solid BP from the Materials Project", "solid B₆P from the Materials Project"]}, "unpaired_electrons": {"+1": 0, "0": 1, "-1": 0}, "capture_of_a_carrier": {"charge_before": 1, "captures": "electron", "zero_phonon_line_eV": 1.1, "relaxation_energy_eV": 0.79, "mean_phonon_energy_meV": null, "huang_rhys_factor": null, "classical_barrier_to_nonradiative_capture_eV": null, "emission_peak_if_radiative_eV": null, "emission_width_at_300_K_eV": null}}, "structure": {"cell": {"a": 3.293, "c": 4.661}, "sites": [["B", "2g", 0, 0.5, 0.2624], ["As", "1a", 0, 0, 0], ["P", "1c", 0.5, 0.5, 0.5]], "relaxed_in": "r²SCAN", "starting_structure": "a calculated one from the Alexandria database"}, "ground_state": {"method": "r²SCAN", "program": "our DFT code", "energy_above_hull_meV_per_atom": 29, "magnetic_order": "none"}, "notes_on_the_results": {"notes": ["Charges from +3 to −3 were calculated, in a supercell of 68 atoms whose images lie 9.9 Å apart. There, at one mean-value k-point, away from Γ, VASP relaxed about 49 defect structures with PBEsol, and then, with r²SCAN, the best at each charge that the defect held. A relaxation stops, often at its first step in the second functional, once it is predicted to gain under 4 meV more in the first or 8 meV in the second, and that gain is counted. One that runs out of steps may have up to 50 meV left. The size correction (after Kumagai and Oba) uses a static permittivity of 9.1 to 9.2 by axis.", "Aligned by the mean electrostatic potential, HSE06's valence-band top lies 0.34 eV below r²SCAN's, and its conduction-band bottom 0.16 eV above r²SCAN's, whose gap is 1.31 eV with the supercell's settings. Unless it is said below, a deep level stays put while those edges move, so its depth changes by that edge's shift.", "At a charge of +1, it has 1 B at 1.50 Å and 1 P at 1.81 Å, and one B atom has moved 0.7 Å away from it. At a charge of 0, with one unpaired electron and 52% of the atoms' spin on one P, it has 2 B at 1.64 to 1.67 Å and 1 P at 1.77 Å, and one P atom has moved 0.8 Å away from it. At a charge of −1, it has 2 B at 1.66 Å and 1 P at 1.80 Å, and one P atom has moved 0.9 Å away from it.", "These energies put the crystal 29 meV per atom above its competing phases of other formulas, which is within the functional's error, so it is taken as level with them, which narrows the chemical potentials' range or fixes them. From its element at 0 K, whatever else that would form, it costs 0.26 eV less.", "At a charge of +1 the defect can capture an electron from the conduction-band bottom, which frees 1.10 eV. The atoms then move, and give 0.79 eV to phonons, so the emission peaks at 0.31 eV. By the forces that set off that motion, the phonons' mean energy is 21 meV, and so the Huang–Rhys factor is 37. That makes the band 0.31 eV wide at half its height in the cold, and 0.49 eV at 300 K. The two states' parabolas cross 0.03 eV up, which is the classical barrier to capture without light. Any error in HSE06's gap passes into these energies. The final charge also has a metastable structure, and it wasn't tested whether the atoms would pass through that. If they do, the relaxation energy includes the further fall from it, and one pair of parabolas doesn't describe the move. So the phonons' energy, the Huang–Rhys factor, the width and the barrier are in doubt. By these energies so much of what the capture frees goes to phonons that it would hardly give light, so its peak and width are only for information. In our tests in GaN, this method's emission peaks were 0.15 to 0.9 eV too low.", "With the Fermi level at the valence-band top, the formation energy is 6.52 eV at a charge of +3, 5.66 eV at +2 and 12.53 eV at −3. By these runs those charges are never stable, and in a larger cell the defect may not keep them.", "At a charge of −2, where it isn't stable, the last carriers may be the band's own, which only so small a cell holds near the defect. Each charge's spin was chosen at a k-point that splits degenerate levels, and in PBEsol unless another came close there, so a higher one may be the true one. Only its likeliest places were calculated, so a lower one may have been missed. Only the nearest neighbours are listed, so longer bonds may be left out.", "The search started with this B in the crystal's open spaces, in a bond, and sharing a site with an atom of each element, though the outermost charges may have begun only in the open spaces. Where that left a charge with several likely forms, r²SCAN relaxed each, and chose among them. A lower form that none of the starts leads to isn't ruled out."], "on_the_method": {"known_error": "This sort of defect wasn't checked systematically, but donors' levels deeper than 0.1 eV were 0.4 eV from measured ones on average, and anion vacancies' 0.6 eV; formation energies were 0.5 eV off for Schottky and Frenkel pairs, nearly all in halides, and a like calculation of neutral oxygen vacancies was 0.8 eV off."}}, "run_times": {"this_property": ["Our DFT code, r²SCAN single point (4 atoms, 245 k-points): 5 s on 4 vCPUs (Intel Xeon).", "Our DFT code, HSE06 single point with band energies (4 atoms, 256 k-points, bands at 3 k-points): 16 s on 16 vCPUs (Intel Xeon).", "Our DFT code, r²SCAN single point with band energies (4 atoms, 567 k-points, bands at 4 k-points): 7 s on 4 vCPUs (Intel Xeon).", "Our DFT code, r²SCAN DFPT Γ-point phonons, permittivity and Born charges with their ground state (4 atoms, 490 k-points, 1,690-point k-mesh for the density and further k-points of its own for the field's response): 53 s on 4 vCPUs (AMD EPYC).", "pydefect, finite-size charge corrections, 57 runs: 2 to 6 s each on 4 vCPUs, summing to 2.6 min.", "Its runs, timed or not, include those on the perfect crystal, and any on an element, but not those behind its hull of competing phases."]}}